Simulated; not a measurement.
{"formula": "EuSn3", "space_group": "Pm-3m", "property": "surface energy and work function", "of": {"face": "(1 1 1)", "termination": "EuSn3, with EuSn3 at 2.75 Å beneath it as cut"}, "method": {"name": "r²SCAN on a slab", "program": "dft", "known_error": "In our r²SCAN tests on four faces of Fe and Ni, work functions were 0.25 to 1.0 eV too low, and Fe's mean surface energy matched measurement; other magnets' are untested."}, "notes": ["The slab was started in the crystal's magnetic order, and no other was tried at the face.", "The surface stress is rough: in our test on one face of a metal, it went from 0.8 to 1.9 N/m with the mesh and the thickness.", "The moments are sizes, for each element's outermost atoms, however deep those lie. Each is within a sphere whose radius is about 0.4 of its atom's shortest bond, so a change in that bond at the face changes the value by that alone.", "The cut breaks 15.3 Eu–Sn (3.36 Å) and 15.3 Sn–Sn (3.36 Å) bonds per nm², for the two new faces together.", "The slab is bare and stoichiometric. A learned potential (PET-OMat) chose its cut and starting positions, from which r²SCAN relaxed it. A reconstruction may have been missed, and no other thickness was tried.", "The values leave out spin–orbit coupling.", "The remaining notes are on the crystal's structure and ground state.", "r²SCAN puts Eu's filled 4f levels too high, which narrows the gap of a compound of divalent Eu or closes it, and its volume can be 5% too small.", "r²SCAN can choose the wrong magnetic order in a metal."], "caution": "The crystal's structure or ground state is in some doubt; see the notes after the results.", "values": {"surface_energy_J_per_m2": 0.51, "work_function_eV": 3.69, "tensile_surface_stress_averaged_over_directions_N_per_m": 0.5, "outer_atoms_move_out_from_slab_middle_A": {"Sn": -0.03, "Eu": -0.09}, "moment_within_spheres_of_topmost_atoms_μB": {"Eu": 6.86}, "their_moment_within_spheres_in_the_crystal_μB": {"Eu": 6.83}}, "structure": {"cell": {"a": 4.756}, "sites": [["Eu", "1a", 0, 0, 0], ["Sn", "3c", 0, 0.5, 0.5]], "relaxed_in": "r²SCAN", "starting_structure": "a calculated one from the Materials Project", "slab": {"atoms": 32, "thickness_A": 11.0, "surface_cell": {"a": 6.73, "b": 11.65, "gamma": 90.0}}}, "ground_state": {"method": "r²SCAN", "program": "dft", "energy_above_hull_meV_per_atom": 0, "magnetic_order": "antiferromagnetic"}, "notes_on_the_results": {"notes": ["The remaining notes are on the crystal's structure and ground state.", "Learned potentials relaxed some other structures of this formula and put them higher, and DFT didn't calculate them, so one may still be lower."]}, "run_times": {"this_property": ["The learned potential PET-OMat, first guess at the structure, which DFT may not use (8 atoms): 9 s on 4 vCPUs (Intel Xeon).", "The learned potential PET-OMat, screening and relaxations of candidate slabs, 3 runs (at most 96 atoms): from 29 s (1 face) to 73 s (9 faces) on 16 vCPUs (AMD EPYC), summing to 2.2 min.", "r²SCAN relaxation in a fixed cell, 5 runs (spin-polarised, cell with vacuum): from 55 s (32 atoms, 24 k-points, 5 steps) to 3.1 min (32 atoms, 36 k-points, 6 steps) on 16 vCPUs, summing to 8.8 min.", "r²SCAN single point, 9 runs (spin-polarised): from 28 s (8 atoms, 1,008 k-points) to 2.9 min (32 atoms, 54 k-points, cell with vacuum) on 16 vCPUs, summing to 11 min.", "Together these used 5.8 vCPU-hours.", "These runs were for 5 cuts of its faces together."]}}